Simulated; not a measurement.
{"subject": "Segregation of S in place of Mo to the coincidence interface of tetragonal MoSi2(110) with Ti-terminated TiN(111)", "series": ["Guests in place of Mo at the coincidence interface of tetragonal MoSi2(110) with Ti-terminated TiN(111), in which the guest changes", "S in place of Mo at the interfaces of MoSi2 (C11b), in which the other material or the faces that meet changes"], "method": "Plane-wave PAW r²SCAN, at a cutoff of 510 eV, with no spin–orbit coupling, zero-point energy or entropy. The periodic cell has 135 sites and one guest for every 0.71 nm² of the interface, 9.0 Å from its images. Its size is fixed, and its second interface, whose atoms are held, is 13.6 Å away across the MoSi2. The learned potential PET-MAD proposed forms at the interface from 38 starts. r²SCAN relaxed 5 of those forms, mostly the likeliest to be lowest. The perfect crystal, in a cell of 81 sites, was searched likewise. Throughout, the perfect crystal included, the guest replaces one Mo atom. It may prefer another sort of site, which isn't compared here. A guest beside a vacancy wasn't tried, and a large one may lie lower there. Nor was it tried on the sites of the TiN or inside that, where it may lie lower. Relaxations ran to 0.015 eV/Å, looser than the program's default, on 6 k-points with a Gaussian smearing of 0.25 eV. Each energy is a single point on 35 k-points, at a smearing of 0.15 eV, with a search for lower electronic states, extrapolated to no smearing. In those the program solves a few k-points and interpolates to the rest, which isn't its default, and the search's trials take a coarser mesh. The other cells' meshes are about as dense. The other methods are such single points on r²SCAN's lowest structures, scaled to their own volume of MoSi2: PBEsol (480 eV, lengths × 0.9978) and RPBE (480 eV, lengths × 1.0101). Neighbours are an element's atoms up to 1.25 times as far as its nearest. A segregation energy is a form's energy less that of the guest's lowest form in the perfect crystal, so a negative one means that the interface binds it. The perfect crystal's lowest form was also relaxed in r²SCAN in a cell of 432 sites. That changes its lowest energy by +0.00 eV in r²SCAN, +0.01 eV in PBEsol and +0.01 eV in RPBE, and the segregation energies count from there. Whether the guest would dissolve or precipitate isn't tested.", "known_errors": "In our tests on 6 cases at interfaces, twice the area moved the lowest segregation energy by 0.04 eV on average (8% of the mean size, and at most 0.11 eV), and the change in the work of separation by 0.07 eV on average (8% of the mean size, and at most 0.18 eV). Harder searches on other potentials found a form over 0.05 eV lower, in the bulk or at the interface, in none of 20 random cases, and on the faces in 4 of 20. None of those tests had a compound wire or SiO2. In MoSi2 and WSi2 a defect's energy can converge slowly with the cell's size. So a weak binding's sign may differ at a lower coverage. ", "lab_check": "Too few measurements could be compared to pass or fail our segregation energies at interfaces. Against the only one, a loosely measured enthalpy at Al's interface with Al₂O₃, r²SCAN bound the guest too weakly, by 57% of the measured size.", "clean_interface": {"method": "r²SCAN", "surface_cells_of_wire_and_partner": [4, 9], "angle_between_their_shortest_lattice_vectors_deg": 0.1, "wire_strain_percent": 0, "partner_principal_strains_percent": [0.9, 0.6], "wire_thickness_A": 13.6, "partner_thickness_A": 9.6, "wire_atoms_in_a_full_layer": 12, "wire_atoms_added_at_the_interface": 0, "wires_outer_layers": [{"atoms": 12, "spacing_from_the_partners_first_layer_A": 2.34}], "pairs_across_the_interface": {"Mo-N": {"shortest_A": 3.6}, "Mo-Ti": {"shortest_A": 2.52, "within_3.77_A": {"pairs_per_nm2": 24.0, "mean_A": 3.26}}, "Si-N": {"shortest_A": 3.49}, "Si-Ti": {"shortest_A": 2.47, "within_3.25_A": {"pairs_per_nm2": 19.8, "mean_A": 2.66}}}, "work_of_separation_J_m2": 4.33, "work_of_parting_one_layer_within_the_wire_J_m2": 3.93, "found_by": "learned potentials' searches over translations and the number of the wire's formula units, with the lowest forms relaxed in r²SCAN. The orientation and termination were chosen, and the interface was kept sharp."}, "in_the_perfect_crystal": [{"form": "in place of Mo", "r²SCAN": {"site_without_the_guest": {"neighbours": "10 Si at a mean 2.60 Å and 4 Mo at a mean 3.20 Å", "Voronoi_volume_A3": 13.3}, "guest_off_that_site_A": 0.84, "guest_to_neighbours_A": {"Si": [2.08, 2.38, 2.38, 2.38, 2.39]}, "guest_Voronoi_volume_A3": 13.6, "largest_move_of_the_host_A": 0.3, "guest_Bader_charge_e": -1.58, "guest_Hirshfeld_moment_muB": 0.0}, "PBEsol": {"guest_Hirshfeld_moment_muB": 0.0}, "RPBE": {"guest_Hirshfeld_moment_muB": 0.0}}], "at_the_interface": [{"form": "in place of Mo, 1.5 Å from the plane (the roomiest site)", "such_places_per_nm2": 1.41, "r²SCAN": {"site_without_the_guest": {"neighbours": "1 Ti at a mean 2.52 Å, 8 Si at a mean 2.64 Å and 2 Mo at a mean 3.20 Å", "Voronoi_volume_A3": 14.4}, "guest_off_that_site_A": 0.84, "guest_to_neighbours_A": {"Si": [2.23, 2.32, 2.52, 2.73, 2.79], "Mo": [2.58], "Ti": [2.65]}, "guest_Voronoi_volume_A3": 14.9, "largest_move_of_the_host_A": 0.35, "guest_Bader_charge_e": -1.43, "guest_Hirshfeld_moment_muB": 0.0, "segregation_energy_eV": -3.52}, "PBEsol": {"guest_Hirshfeld_moment_muB": 0.0}, "RPBE": {"guest_Hirshfeld_moment_muB": 0.0}}, {"form": "in place of Mo, 0.6 Å from the plane", "such_places_per_nm2": 2.82, "r²SCAN": {"site_without_the_guest": {"neighbours": "8 Si at a mean 2.60 Å, 4 Ti at a mean 3.14 Å and 2 Mo at a mean 3.19 Å", "Voronoi_volume_A3": 14.0}, "guest_off_that_site_A": 1.02, "guest_to_neighbours_A": {"Si": [2.28, 2.35, 2.76], "Ti": [2.34, 2.45, 2.52]}, "guest_Voronoi_volume_A3": 14.5, "largest_move_of_the_host_A": 0.25, "guest_Bader_charge_e": -1.47, "guest_Hirshfeld_moment_muB": 0.0, "segregation_energy_eV": -2.68}}, {"form": "in place of Mo, 0.5 Å from the plane", "such_places_per_nm2": 1.41, "r²SCAN": {"site_without_the_guest": {"neighbours": "8 Si at a mean 2.58 Å, 4 Ti at a mean 3.17 Å and 2 Mo at a mean 3.15 Å", "Voronoi_volume_A3": 14.0}, "guest_off_that_site_A": 1.06, "guest_to_neighbours_A": {"Si": [2.25, 2.4, 2.72], "Ti": [2.38, 2.39, 2.5]}, "guest_Voronoi_volume_A3": 14.5, "largest_move_of_the_host_A": 0.34, "guest_Bader_charge_e": -1.46, "guest_Hirshfeld_moment_muB": 0.0, "segregation_energy_eV": -2.26}}], "lowest_form": {"segregation_energy_eV": {"r²SCAN": -3.52, "PBEsol": -3.23, "RPBE": -3.13}, "agreement": "The methods agree on the sign. In r²SCAN, PBEsol and RPBE the interface binds the guest. They span 0.39 eV, or 11% of the largest."}, "cohesion": {"method": "The cell is parted between its two materials by 13 Å of vacuum, with a dipole correction, and relaxed. The change in the work of separation is the guest's energy on the faces less that in its lowest form at the interface (Rice and Wang's measure), so a positive one strengthens it and a negative one embrittles it. This is ideal brittle parting, with no plasticity, and it matters only as far as the guest gathers there. r²SCAN relaxed 4 forms on the faces, all but one from the potential. The two materials stay joined at the cell's second interface.", "lab_check": "This sort missed its lab check, of the sign of a guest's effect on adhesion. With the guest in the lowest form that counted on either face, r²SCAN (in some cases r²SCAN+rVV10) had the right sign in 12 of 13 cases where it lowers a measured adhesion, and in 6 of 11 where it raises one (3 of 11 before we found values on oxides' faces unsound, and stopped counting them). With the guest kept on the wire's face those were 9 of 13 and 9 of 11. Most of the measurements are loose, and a bare face can be far more reactive than a real one.", "doubts": ["Some of these results are doubtful; see the notes after them."], "with_the_guest_on_the_face_of_the_wire": {"form": "1.7 Å beyond the outermost plane of the face of MoSi2, with one Mo site left empty 3.1 Å away", "r²SCAN": {"site_without_the_guest": {"neighbours": "8 Si at a mean 2.59 Å and 2 Mo at a mean 3.15 Å"}, "guest_off_that_site_A": 3.14, "guest_to_neighbours_A": {"Si": [2.2, 2.2], "Mo": [2.64]}, "largest_move_of_the_host_A": 0.11, "guest_Bader_charge_e": -1.29, "guest_Hirshfeld_moment_muB": 0.0, "change_in_work_function_eV": 0.41, "segregation_energy_eV": -6.54}, "PBEsol": {"guest_Hirshfeld_moment_muB": 0.0}, "RPBE": {"guest_Hirshfeld_moment_muB": 0.0}, "change_in_work_of_separation_eV_per_guest": {"r²SCAN": -3.01, "PBEsol": -2.72, "RPBE": -2.9}, "at_this_coverage": {"r²SCAN": {"J_m2": -0.68, "percent_of_the_clean_work": -15.7}}, "agreement": "The methods agree on the sign. In r²SCAN, PBEsol and RPBE it lowers the work of this parting, which isn't the easiest. They span 0.29 eV, or 10% of the largest."}, "with_the_guest_on_the_face_of_the_other_material": {"form": "1.7 Å beyond the outermost plane of the face of TiN, with one Mo site left empty on the other face", "r²SCAN": {"site_without_the_guest": {"neighbours": "8 Si at a mean 2.59 Å and 2 Mo at a mean 3.15 Å"}, "guest_to_neighbours_A": {"Ti": [2.43, 2.43, 2.43], "N": [3.31, 3.32, 3.32]}, "largest_move_of_the_host_A": 0.06, "guest_Bader_charge_e": -1.21, "guest_Hirshfeld_moment_muB": 0.1, "change_in_work_function_eV": 0.16, "segregation_energy_eV": -7.87}, "PBEsol": {"guest_Hirshfeld_moment_muB": 0.04}, "RPBE": {"guest_Hirshfeld_moment_muB": 0.07}, "change_in_work_of_separation_eV_per_guest": {"r²SCAN": -4.35, "PBEsol": -3.96, "RPBE": -4.1}, "at_this_coverage": {"r²SCAN": {"J_m2": -0.98, "percent_of_the_clean_work": -22.7}}, "agreement": "The methods agree on the sign. In r²SCAN, PBEsol and RPBE it lowers the work of separation of the interface. They span 0.39 eV, or 9% of the largest."}, "notes_on_the_results": {"doubts": ["In r²SCAN, PBEsol and RPBE, on the faces, the cell without the guest is magnetic, and the guest can change its moments.", "The clean MoSi2 parts more easily within itself, so this isn't where the joint would break, and its own atoms may also gain by staying on the other face."]}}, "structure": {"about": "The lowest form at the interface, relaxed in r²SCAN, in Å, from the guest outwards. The interface is normal to z.", "cell": [[9.035, 0.0, 0.0], [4.496, 7.837, 0.0], [1.122, 0.65, 23.159]], "atoms": "S 0.00 0.00 0.00; Si -0.09 2.13 0.68; Si 1.09 -0.17 -2.04; Si 2.34 0.70 0.61; Mo -1.22 1.16 -1.95; Ti -0.09 -0.74 2.54; Si -2.58 0.69 0.59; Si -1.20 -1.47 -2.05; Si 2.21 -2.18 0.50; Si 1.04 2.50 -1.94; Si -0.02 -3.36 0.45; Mo 1.05 -2.74 -1.93; Si -2.65 -2.22 0.65; Ti 1.42 1.87 2.76; Ti -1.60 1.86 2.75; Mo 2.16 3.16 0.28; Mo -2.34 3.13 0.23; N -0.09 0.97 3.83; Si -3.47 -0.12 -1.90; Mo 3.27 1.17 -1.97; Ti 2.89 -0.76 2.68; Si 3.30 -1.42 -1.93; Ti -3.08 -0.75 2.70; Mo -0.08 -0.78 -4.22; N 1.39 -1.61 3.80; N -1.56 -1.60 3.81; Si -1.25 3.76 -2.01; Ti 1.41 -3.34 2.71; Ti -1.56 -3.33 2.67; Si -0.11 1.83 -4.21; Mo -4.66 -0.74 0.28; Mo -3.42 -2.70 -1.94; Si 2.19 0.55 -4.26; Si 4.42 1.94 0.07; Si -2.33 0.54 -4.19; N 2.93 0.98 3.83; N -3.11 0.99 3.83; Si 2.17 -2.08 -4.22; Ti 1.40 0.10 5.01; Ti -1.58 0.11 5.01; Si -2.35 -2.08 -4.24; Si 3.29 3.80 -1.92; Si -0.07 -3.38 -4.22; Ti 4.40 1.83 2.58; N 1.41 3.63 3.82; N -1.60 3.62 3.81; Ti -0.08 -2.48 5.01; Mo 2.15 3.15 -4.21; Ti -0.11 2.75 5.03; Mo -2.36 3.15 -4.21; Si -4.69 -3.36 0.04; N -4.60 -1.63 3.81; Ti -4.57 -3.34 2.54; Mo -4.60 -0.78 -4.21; N -0.09 -0.75 6.28; Ti 2.93 -2.50 5.01; Si 4.40 1.83 -4.21; Ti -3.10 -2.50 5.01; Ti 2.94 2.73 4.99; Si 5.58 2.49 -2.01; Si 1.04 -0.12 -6.49; N 1.40 1.87 6.25; Ti 4.42 0.13 4.99; Mo -1.22 1.20 -6.47; N -1.59 1.87 6.25; Si -1.19 -1.41 -6.48; N 4.42 3.60 3.80; N 2.92 -0.77 6.25; N -3.10 -0.77 6.25; Si 1.05 2.50 -6.49; Si -4.57 -3.37 -4.21; Mo 1.05 -2.73 -6.47; N 1.44 -3.36 6.24; N -1.60 -3.36 6.24; Si -3.49 -0.11 -6.49; Mo 3.30 1.19 -6.48; Si 3.32 -1.40 -6.48; Ti -0.09 0.98 7.54; Si -1.22 -4.05 -6.49; Mo -3.47 -2.72 -6.46; Ti 1.41 -1.63 7.53; Ti -1.58 -1.62 7.52; N 4.42 1.86 6.22; Ti 2.90 0.97 7.45; Ti -3.09 0.98 7.45; Ti 5.91 2.72 4.99; Ti 1.41 3.60 7.49; N -4.60 -3.36 6.25; Ti -1.61 3.60 7.50; Mo -0.07 -0.75 -8.72; N 1.42 0.12 8.70; N -1.60 0.12 8.70; Si 5.55 2.50 -6.47; Ti -4.60 -1.63 7.49; Si -0.10 1.85 -8.75; N -0.08 -2.50 8.70; Si -2.34 0.55 -8.75; Si 2.18 0.55 -8.80; N -0.10 2.72 8.71; Si -2.36 -2.08 -8.69; Si 2.17 -2.07 -8.75; Si -0.07 -3.37 -8.75; Ti 4.42 3.62 7.45; N 2.90 2.73 8.64; N 2.93 -2.50 8.71; Si -5.74 -4.04 -6.47; Mo 2.17 3.15 -8.75; Mo -2.37 3.15 -8.71; N -3.10 -2.50 8.70; N 4.42 0.09 8.64; Mo -4.61 -0.75 -8.75; Ti -0.07 -0.75 9.91; Si 4.42 1.85 -8.81; Ti 1.44 1.85 9.85; Ti -1.64 1.85 9.85; Ti 2.94 -0.73 9.85; Ti -3.11 -0.74 9.81; Si -4.57 -3.36 -8.68; Ti -1.58 -3.39 9.81; Ti 1.41 -3.40 9.85; Ti 4.42 1.85 9.61; N 5.94 2.73 8.64; Si -1.23 -1.42 -10.77; Mo -1.22 1.20 -10.95; Si 1.01 -0.12 -11.06; Mo 1.04 -2.71 -10.95; Si 0.99 2.57 -11.10; Ti -4.61 -3.38 9.94; Mo 3.30 1.20 -11.03; Si -3.46 -0.14 -11.07; Mo -3.46 -2.71 -10.93; Si -1.23 -3.99 -11.07; Si -3.41 2.55 -11.09; Si -5.70 -1.48 -11.10; Si -5.70 -4.01 -10.75"}, "run_times": ["relaxations with the learned potential PET-MAD, which propose the guest's sites, 3 runs (81 to 135 atoms): 66 to 314 s each on 16 vCPUs (AMD EPYC, Intel Xeon).", "r²SCAN relaxation, 13 runs (81 to 135 atoms): 67 to 747 s each on 8 vCPUs (AMD EPYC, Intel Xeon).", "r²SCAN single point, with a search for lower electronic states, in the DFT code, 4 runs (81 atoms): 222 to 360 s each on 8 vCPUs (AMD EPYC).", "PBEsol stresses of the perfect crystal, for its lattice, in the DFT code (3 atoms): 20 s on 16 vCPUs (AMD EPYC).", "PBEsol single point, with a search for lower electronic states, in the DFT code, 4 runs (81 atoms): 78 to 196 s each on 8 vCPUs (AMD EPYC).", "RPBE stresses of the perfect crystal, for its lattice, in the DFT code (3 atoms): 19 s on 16 vCPUs (AMD EPYC).", "RPBE single point, with a search for lower electronic states, in the DFT code, 4 runs (81 atoms): 99 to 208 s each on 8 vCPUs (AMD EPYC).", "r²SCAN single point, with a search for lower electronic states, in the DFT code, 6 runs (135 atoms): 33 to 138 s each on one H200.", "PBEsol single point, with a search for lower electronic states, in the DFT code, 3 runs (135 atoms): 19 to 51 s each on one H200.", "RPBE single point, with a search for lower electronic states, in the DFT code (135 atoms): 31 s on one H200.", "RPBE single point, with a search for lower electronic states, in the DFT code, 6 runs (135 to 432 atoms): 21 to 60 s each on one H100.", "r²SCAN relaxation, 3 runs (135 atoms): 39 to 54 s each on one H200.", "r²SCAN relaxation, 3 runs (135 to 432 atoms): 18 to 34 s each on one H100.", "r²SCAN relaxation (135 atoms): 921 s on 16 vCPUs (AMD EPYC).", "r²SCAN single point, with a search for lower electronic states, in the DFT code, 4 runs (135 to 432 atoms): 69 to 142 s each on one H100.", "PBEsol single point, with a search for lower electronic states, in the DFT code, 4 runs (135 to 432 atoms): 24 to 61 s each on one H100.", "rev-vdW-DF2 stresses of the perfect crystal, for its lattice, in the DFT code (3 atoms): 36 s on 16 vCPUs (Intel Xeon).", "rev-vdW-DF2 single point, with a search for lower electronic states, in the DFT code, 2 runs (81 atoms): 110 to 112 s each on 8 vCPUs (AMD EPYC).", "rev-vdW-DF2 single point, with a search for lower electronic states, in the DFT code, 2 runs (432 atoms): 26 to 34 s each on one H100."]}